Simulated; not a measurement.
{"formula": "P", "space_group": "Cmce", "property": "point defect", "of": {"defect": "N on P's site"}, "method": {"name": "r²SCAN+rVV10 supercell at one k-point, searched from several starting structures in PBEsol, corrected for its size, and set against HSE06's band edges, with the energies of the states that are stable or nearly so from a larger supercell of 96 atoms", "program": "VASP 6.6.1, with our DFT code for the band edges and the permittivity, and pydefect 0.10.1 for the correction", "known_error": "This sort of defect wasn't checked systematically, but donors' levels deeper than 0.1 eV were 0.4 eV from measured ones on average, and anion vacancies' 0.6 eV; formation energies were 0.5 eV off for Schottky and Frenkel pairs, nearly all in halides, and a like calculation of neutral oxygen vacancies was 0.8 eV off; those tests had no larger supercell and no host whose gap r²SCAN closes."}, "notes": ["Charges from +2 to −2 were calculated, in a supercell of 48 atoms whose images lie 9.9 Å apart. There, at one mean-value k-point, away from Γ, VASP relaxed 15 defect structures with PBEsol, and then, with r²SCAN+rVV10, the best at each charge that the defect held. A relaxation stops, often at its first step in the second functional, once it is predicted to gain under 4 meV more in the first or 8 meV in the second, and that gain is counted. One that runs out of steps may have up to 50 meV left. The size correction (after Kumagai and Oba) uses a static permittivity of 7.0 to 13.4 by axis, from our DFT code's perturbation theory with r²SCAN. That functional gives this crystal next to no gap, so the permittivity is a rough one, from a coarse k-mesh that avoids the points of high symmetry, and with the response to a field in HSE06.", "N₂ is taken as no richer than at 1000 K and 1 bar, and all else is at 0 K.", "Only the nearest neighbours are listed, so longer bonds may be left out."], "caution": "Some of these results are doubtful; see the notes after them.", "structure": {"cell": {"a": 3.302, "b": 10.695, "c": 4.467}, "sites": [["P", "8f", 0, 0.0991, 0.0851]], "relaxed_in": "r²SCAN+rVV10", "starting_structure": "a measured one from the Crystallography Open Database"}, "values": {"host_band_gap_eV": 0.4, "stable_charges": [0], "transition_levels": [], "formation_energy_with_fermi_level_at_valence_band_top_eV": {"0": 1.73, "-1": 2.67, "-2": 3.33}, "formation_energy_with_fermi_level_in_mid_gap_eV": 1.73, "growth_for_these_energies": {"favours_the_defect": "most", "chemical_potentials_from_elements_at_0_K_eV": {"N": -1.03, "P": 0.0}, "in_equilibrium_with": ["N₂ gas at 1000 K and 1 bar"]}}, "ground_state": {"method": "r²SCAN+rVV10", "program": "our DFT code", "energy_above_hull_meV_per_atom": 0, "magnetic_order": "none"}, "notes_on_the_results": {"notes": ["Aligned by the mean electrostatic potential, HSE06's valence-band top lies 0.24 eV below r²SCAN+rVV10's, and its conduction-band bottom 0.16 eV above r²SCAN+rVV10's, whose gap is 0.00 eV with the supercell's settings. Since its bands meet or nearly do, r²SCAN+rVV10's edges needn't be the same states as HSE06's, so whatever rests on them is rough. Unless it is said below, a deep level stays put while those edges move, so its depth changes by that edge's shift.", "With r²SCAN+rVV10, VASP also relaxed the states that are stable or nearly so in a larger supercell, of 96 atoms whose images lie 13.3 Å apart, and corrected them likewise. That changed their energies by +0.01 eV at 0. The results include those changes, while the structures and any other state's energy are the first cell's. Counting from the valence-band top, the first cell alone gave no level in the gap.", "The defect is neutral at every Fermi level, with no level in the gap.", "At a charge of 0, it has 3 P at 1.77 to 1.79 Å, where P had 3 P at 2.21 to 2.25 Å, and lies 0.7 Å off the site.", "At a charge of −2 it or the atoms near it can rearrange, but the best such structure that was found misses being stable by 0.80 eV where it comes nearest: it has 2 P at 1.63 Å, where P had 3 P at 2.21 to 2.25 Å, and lies 0.7 Å off the site.", "The remaining notes are on the crystal's structure and ground state.", "The ground state's bands, in r²SCAN+rVV10, touch or overlap only slightly, and that functional can close a real gap."]}, "run_times": {"this_property": ["Our DFT code, r²SCAN single point, 2 runs (4 atoms): 2 s (144 k-points) and 6 s (2,646 k-points) on 4 vCPUs (AMD EPYC).", "Our DFT code, r²SCAN single point with band energies, 3 runs (4 atoms): from 3 s (576 k-points, bands at 4 k-points) to 6 s (576 k-points, bands at 429 k-points) on 4 vCPUs (AMD EPYC), summing to 12 s.", "Our DFT code, r²SCAN single point with band energies (4 atoms, 576 k-points, bands at 1,475 k-points): 5 s on 16 vCPUs (AMD EPYC).", "Our DFT code, HSE06 single point with band energies, 2 runs (4 atoms, 300 k-points): 18 s (bands at 2 k-points) and 21 s (bands at 4 k-points) on 16 vCPUs (AMD EPYC).", "Our DFT code, r²SCAN DFPT permittivity and Born charges with their ground state, stopped by an error (4 atoms, 135 k-points): 3 s on 16 vCPUs (AMD EPYC).", "Our DFT code, HSE06 DFPT permittivity and Born charges with their ground state (4 atoms, 135 k-points): 2.9 min on 16 vCPUs (AMD EPYC).", "Our DFT code, r²SCAN DFPT Γ-point phonons with their ground state (4 atoms, 135 k-points): 45 s on 4 vCPUs (AMD EPYC).", "pydefect, finite-size charge corrections, 16 runs: 1 to 3 s each on 4 vCPUs (AMD EPYC), summing to 32 s.", "Its runs, timed or not, include those on the perfect crystal, and any on an element, but not those behind its hull of competing phases."]}}